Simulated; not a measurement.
{"formula": "Pd2Ge", "space_group": "P-62m", "property": "dilute substitutional solute", "of": {"solute": "Cu"}, "method": {"name": "r²SCAN supercell, relaxed in a fixed cell and corrected for its strain", "program": "dft", "known_error": "In pure non-magnetic metals, plain r²SCAN missed 22 measured heats of solution by 0.13 eV on average and up to 0.5, 32 changes of volume by 0.6 Å³ and up to 3.8, with transition metals' the worst, and 18 bindings with a vacancy by 0.07 eV and up to 0.2, and all three heats at saturation were 0.3 to 0.7 eV too high; no compound was checked."}, "notes": ["One atom of Cu took the place of one of Pd or Ge in a supercell of 54 atoms that repeats every 9.7 Å, and the atoms were relaxed in the fixed cell. Each of four unlike sites was calculated.", "An element's sites are numbered in the order in which the structure lists them."], "caution": "The crystal's structure or ground state is in some doubt; see the notes after the results.", "values": {"replaces": "Pd", "site": ["Pd", "3g", 0.733, 0, 0.5], "heat_of_solution_from_its_element_eV": 0.11, "chemical_potential_of_the_replaced_atom_for_that_heat_from_its_element_eV": -0.73, "heat_of_solution_at_saturation_eV": 0.11, "change_of_volume_Å3_per_solute_atom": -2.1}, "structure": {"cell": {"a": 6.671, "c": 3.514}, "sites": [["Pd", "3f", 0.3931, 0, 0], ["Pd", "3g", 0.733, 0, 0.5], ["Ge", "1a", 0, 0, 0], ["Ge", "2d", "1/3", "2/3", 0.5]], "relaxed_in": "r²SCAN", "starting_structure": "a calculated one from the Materials Project"}, "ground_state": {"method": "r²SCAN", "program": "dft", "energy_above_hull_meV_per_atom": 0, "magnetic_order": "none"}, "notes_on_the_results": {"notes": ["Its heat of solution on Pd2 is 0.11 eV, counted from fcc Cu (space group Fm-3m). That is for the growth of the host that favours the solute most, with a chemical potential, counted from the element at 0 K, of −0.73 eV for Pd, in equilibrium with solid PdGe from the Materials Project. The heat would be 0.11 eV on Pd1, 0.36 eV on Ge2 and 0.76 eV on Ge1, in the growth that favours each. So those differences needn't be site preferences. The Cu prefers the site of Pd2 to that of Ge2 by 1.30 eV where the host is grown poorest in Pd, and the site of Ge2 to that of Pd2 by 0.27 eV where it is poorest in Ge. None of the compounds of Cu that were calculated would form first in that growth, so the heat at saturation is the same. The higher the heat at saturation, the less dissolves.", "With the Cu on Pd2, relaxing moves the nearest atoms: 4 Ge by 0.01 Å outwards on average; 6 Pd by 0.11 Å inwards on average. The Cu stays on the site, and as nearest neighbours has 4 Ge at 2.50 Å and 6 Pd at 2.78 Å. By the cell's stress and the host's bulk modulus, each atom of Cu would shrink the crystal by 2.1 Å³, or 14% of a mean atom's volume. The Cu has next to no moment.", "On Pd1 the Cu would change the volume by −1.3 Å³, and has 5 Ge at 2.62 to 2.76 Å and 6 Pd at 2.77 to 2.84 Å. On Ge2 it would change the volume by −1.2 Å³, and has 9 Pd at 2.54 to 2.75 Å. On Ge1 it would change the volume by −1.4 Å³, and has 9 Pd at 2.52 to 2.66 Å.", "No site between the atoms was calculated. Each cell was relaxed again after the Cu had been pushed 0.3 Å off its place, so that no symmetry could hold it. That gained no more than 0.02 eV. A lower form may still have been missed. Zero-point motion and the entropy of vibrations are left out.", "The remaining notes are on the crystal's structure and ground state.", "Learned potentials relaxed some other structures of this formula and put them higher, and DFT didn't calculate them, so one may still be lower."]}, "run_times": {"this_property": ["Choice of a supercell: 2 s on 16 vCPUs (AMD EPYC).", "r²SCAN single point (9 atoms, 1,050 k-points): 47 s on 16 vCPUs (AMD EPYC).", "r²SCAN single point, 10 runs: from 36 s (9 atoms, 1,050 k-points) to 3.5 min (54 atoms, 175 k-points) on 16 vCPUs (AMD EPYC), summing to 15 min.", "r²SCAN relaxation in a fixed cell, 12 runs (54 atoms, 3×3×3 k-mesh): from 35 s (4 steps) to 2.0 min (5 steps) on 16 vCPUs (AMD EPYC), summing to 14 min.", "Together these used 8.1 vCPU-hours.", "Its runs, timed or not, include those on the perfect crystal, but not any shared ones behind its elements' energies and its competing phases."]}}